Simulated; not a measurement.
{"formula": "Dy2Au2Sn", "space_group": "P4_2/mnm", "property": "Mössbauer parameters", "of": {"nucleus": "197Au"}, "method": {"name": "r²SCAN", "program": "our DFT code", "known_error": "Those of linear gold(I) were 11 to 38% too small, and those of square-planar gold(III) up to 1.9 mm/s off, most of all where the measured one is near zero."}, "notes": ["Spin–orbit coupling is left out, which can move the gradients at and beside Au and Sn. In our tests it moved some heavy elements' by next to nothing, and Bi's in Bi₂Se₃ by over half.", "The line was fitted to shifts from −1.47 to +2.45 mm/s, so one outside that range may be further off.", "The remaining notes are on the crystal's structure and ground state.", "Dy is calculated as trivalent, with its 4f electrons held in the core, so their moment and levels are left out. Its PAW file is pslibrary's, regenerated with an added f projector that was set by agreement with VASP.", "The ground state's values with spin–orbit coupling are our DFT code's without it, plus the changes that VASP finds in r²SCAN, since our DFT code can't add it with our PAW files that hold 4f electrons in the core."], "caution": "The crystal's structure or ground state is in some doubt; see the notes after the results.", "values": {"sites": {"Au": {"isomer_shift_mm_per_s": null, "quadrupole_splitting_mm_per_s": -1.09, "Vzz_1e21_V_per_m2": -10.3, "asymmetry": 0.03, "Vzz_axis": "at right angles to c (towards a neighbouring Au)"}}}, "structure": {"cell": {"a": 7.846, "c": 7.503}, "sites": [["Dy", "4f", 0.1608, 0.1608, 0], ["Dy", "4g", 0.3196, 0.6804, 0], ["Au", "8j", 0.3725, 0.3725, 0.2289], ["Sn", "4d", 0, 0.5, 0.25]], "relaxed_in": "r²SCAN", "starting_structure": "a calculated one from the Materials Project"}, "ground_state": {"method": "r²SCAN", "program": "our DFT code", "energy_above_hull_meV_per_atom": 40, "magnetic_order_without_4f_moments": "none"}, "notes_on_the_results": {"notes": ["The parameters are for atoms at rest. Velocities are for the γ ray of 77.3 keV. The splitting has the sign of eQVzz, for the ground level's tabulated quadrupole moment Q of +547 mb (Stone, IAEA, INDC(NDS)-0833, 2021).", "At Au the isomer shift comes out as +5.98 mm/s.", "By Löwdin's projections in our DFT code, Au's d orbitals hold 9.56 electrons, and dxy + dx²−y² − (dxz + dyz)/2 − dz² is +0.01, with z along the axis of Vzz. These counts move charge from anions to cations, so they compare only between sites with like neighbours, and to about 0.03 electron. A positive imbalance makes Vzz more positive, but uneven p orbitals, which aren't counted, often outweigh it.", "The isomer shift is against a source in Pt, from the density at the nucleus by a straight line that is fitted to the measured shifts of 12 sites. It misses those by nearly a fifth of their range, so the shift isn't given as a value. Any hyperfine field from the 4f moments of Dy is left out.", "The remaining notes are on the crystal's structure and ground state.", "Learned potentials relaxed some other structures of this formula and put them higher, and DFT didn't calculate them, so one may still be lower."]}, "run_times": {"this_property": ["Our DFT code, r²SCAN single point with electric field gradients (20 atoms, 384 k-points): 3.6 min on 4 vCPUs (Intel Xeon).", "Our DFT code, r²SCAN single point with electric field gradients on a coarser k-mesh as a check (20 atoms, 200 k-points): 42 s on 4 vCPUs (Intel Xeon).", "Our DFT code, r²SCAN single point (20 atoms, 200 k-points): 19 s on 16 vCPUs (AMD EPYC).", "Together these used 22 vCPU-minutes."]}}